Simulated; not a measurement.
{"formula": "HfAg2Zn3", "space_group": "P4/mmm", "property": "optical response and colour of a metal", "method": {"name": "r²SCAN", "program": "dft", "known_error": "In our tests on 21 metals, its reflectance near 633 nm missed the measured one by 4 percentage points in the median, but by 19 to 28 in copper, TiN and AuAl₂, and in an earlier test by 38 in VN."}, "notes": ["The spectrum is that of independent particles, without local fields or spin–orbit coupling. The free electrons' damping isn't calculated, but taken as 0.1 eV. The transitions between bands are smeared by 0.1 eV, and their lifetimes, which would smooth peaks and dips, are left out.", "A reflectance is a flat surface's at normal incidence, and the colour is that of its mirror reflection in daylight. They and ε are means over polarisations. The film is free-standing and has that mean ε, and the sunlight is AM1.5G. The sphere is far smaller than the wavelength, and a value for a range is a mean over photon energy. The dip is the lowest clear local minimum from 390 to 750 nm, and its place is only rough.", "r²SCAN puts the filled d bands of Ag too high, so any transitions from them begin too low, in a true metal by some tenths of an eV.", "The lowest plasmon is taken as the first energy at which ε₁ rises through zero with an ε₂ under 2, or under 5 if that zero is sharp. The strongest peak of energy loss can lie far higher. Over 8 eV ε₁ often grazes zero, so the plasmon can be many eV wide, and another zero could have counted. Its energy hasn't been tested against measurement."], "structure": {"cell": {"a": 3.04, "c": 10.552}, "sites": [["Hf", "1a", 0, 0, 0], ["Ag", "2g", 0, 0, 0.3399], ["Zn", "1d", 0.5, 0.5, 0.5], ["Zn", "2h", 0.5, 0.5, 0.1813]], "relaxed_in": "r²SCAN", "starting_structure": "a calculated one from the Alexandria database"}, "values": {"unscreened_plasma_energy_of_free_electrons_eV": 5.68, "least_unscreened_plasma_energy_over_polarisations_eV": 4.38, "polarisation_of_plasmon_and_onset": "across c", "lowest_plasmon_eV": 13.18, "interband_onset_eV": null, "reflectance_percent": {"450 nm": 44, "550 nm": 64, "633 nm": 75, "650 nm": 76}, "permittivity_at_633_nm": {"ε1": -15, "ε2": 11}, "dip_in_reflectance": {"wavelength_nm": 420, "reflectance_percent": 40}, "interband_ε2": {"0.5 eV": 81, "0.75 eV": 60, "1 eV": 58, "1.25 eV": 40, "1.5 eV": 24, "2 eV": 10, "3 eV": 9.1, "5 eV": 5.7}, "plasmonic_quality_−ε1/ε2_at_633_nm": 1.3, "colour_CIELAB": {"L*": 84, "a*": 2, "b*": 19, "C*": 19}, "sunlight_absorbed_by_an_opaque_piece_percent": 30, "daylight_through_a_10_nm_film_percent": 38, "width_of_hyperbolic_range_eV": 0.0, "absorption_of_a_small_sphere_in_water_um2_per_um3": {"400 to 700 nm": 24, "700 to 1350 nm": 2.9}, "mean_interband_ε2_from_800_to_2500_nm": 51}, "ground_state": {"method": "r²SCAN", "program": "dft", "energy_above_hull_meV_per_atom": 61, "magnetic_order": "none"}, "notes_on_the_results": {"notes": ["The free electrons' plasma energy is 5.68 eV (6.2 across c and 4.4 along c). The plasmon is given for light polarised across c, where the crystal conducts best. That polarisation's ε₁ first rises through zero at 2.93 eV, but with an ε₂ of 8.3 that is too damped to count as a plasmon. The lowest zero that is sharp, or has little loss, is the plasmon at 13.18 eV.", "Up to 8 eV, the mean ε₂ of the transitions between bands has a local peak of 15 at 4.1 eV. For light polarised across c, the ε₂ of the transitions between bands is already over 1 at 0.3 eV, the lowest energy that is looked at, so no onset is given. A clear window, in which it stays under 1 just above the plasmon, is looked for only where the plasmon lies under 5 eV.", "At 633 nm, depending on the polarisation, it reflects 73% across c and 79% along c, a contrast of 6 points.", "Between 0.5 and 5 eV, a small sphere of it in water absorbs with its most prominent peak at 2.68 eV, where its cross-section for each volume is 35 μm² per μm³ and ε is −2.8 + 8.0i for the polarisation that absorbs most. By 5 eV that cross-section has risen further, to 84. The sphere's plasmon needs ε₁ near −3.5 and a small ε₂.", "From 2.94 eV to 3.47 eV, ε₁ is negative for one polarisation and positive for another, and that is the widest of several such stretches. But to count as hyperbolic it has to be larger in size than ε₂ in both, and no such range is 0.05 eV wide. Within that stretch it comes nearest at 3.27 eV, where ε is 1.1 + 10i across c and −1.0 + 9.4i along c."]}, "run_times": {"this_property": ["r²SCAN single point with independent-particle optics (6 atoms, 588 k-points, 147-point k-mesh for the optics, 87 bands, k·p interpolation between the k-points): 65 s on 4 vCPUs (Intel Xeon)."]}}